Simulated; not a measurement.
{"formula": "Pb2SiO4", "space_group": "P-1", "property": "Bader charges", "method": {"name": "r²SCAN, with Bader's analysis of the density", "program": "our DFT code", "known_error": "In our tests on over 100 crystals, our DFT code's and VASP's mean charges of an element differed by 0.01 e in the median, and by about 0.3 e at most, in perchlorates, where our DFT code's match a calculation with all the electrons."}, "notes": ["Sites are numbered by element in the order of the structure's list, and are given only where an element's atoms differ by 0.05 e or more.", "A Bader charge is not an oxidation state: in a salt it's usually smaller, and in an alloy it also counts how the atoms share the space.", "Our own script averages the atoms' charges, and gives any maximum of the density on a bond between two like atoms of a non-metal or metalloid to those atoms.", "The values leave out spin–orbit coupling.", "The remaining notes are on the crystal's structure and ground state.", "The gap in r²SCAN is typically 20 to 30% too narrow, by our tests.", "With spin–orbit coupling a gap in r²SCAN is usually too narrow, so it needn't be nearer the real one than the gap without."], "structure": {"cell": {"a": 7.189, "b": 7.227, "c": 9.975, "alpha": 88.61, "beta": 77.73, "gamma": 63.57}, "sites": [["Pb", "2i", 0.1536, 0.2644, 0.1899], ["Pb", "2i", 0.2352, 0.0058, 0.5365], ["Pb", "2i", 0.2572, 0.4954, 0.4831], ["Pb", "2i", 0.3166, 0.2055, 0.8144], ["Si", "2i", 0.2237, 0.7414, 0.1566], ["Si", "2i", 0.3479, 0.6879, 0.8356], ["O", "2i", 0.0145, 0.7272, 0.2443], ["O", "2i", 0.0999, 0.3121, 0.4149], ["O", "2i", 0.2114, 0.773, 0.9943], ["O", "2i", 0.2122, 0.6222, 0.7526], ["O", "2i", 0.2636, 0.9198, 0.2225], ["O", "2i", 0.3992, 0.1911, 0.5872], ["O", "2i", 0.4152, 0.8559, 0.7582], ["O", "2i", 0.432, 0.5187, 0.1575]], "relaxed_in": "r²SCAN", "starting_structure": "a calculated one from the Materials Cloud three-dimensional crystals database, as copied in the data set Massive Atomic Diversity"}, "values": {"mean_charges_e": {"Pb": 1.35, "Si": 3.32, "O": -1.5}, "charges_of_unlike_sites_e": {"O1": -1.55, "O2": -1.22, "O3": -1.7, "O4": -1.54, "O5": -1.54, "O6": -1.21, "O7": -1.55, "O8": -1.71}, "mean_basin_volumes_Å3": {"Pb": 24.0, "Si": 2.8, "O": 15.5}}, "ground_state": {"method": "r²SCAN", "program": "our DFT code", "energy_above_hull_meV_per_atom": 0, "magnetic_order": "none"}, "run_times": {"this_property": ["Our DFT code, r²SCAN single point with Bader charges (28 atoms, 90 k-points): 25 s on 16 vCPUs (AMD EPYC)."]}}